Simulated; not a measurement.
{"material": "amorphous Si₀.₉Be₀.₁O₁.₉ on 4H-SiC", "family": "amorphous insulators on GaN and silicon carbide", "design": {"channel": "4H-SiC", "host": "Si", "guest": "Be", "share": 0.1, "nitrogen": 0}, "what": "one periodic stack of amorphous Si₀.₉Be₀.₁O₁.₉ and 4H-SiC(0001), with two interfaces", "formula": "Be4C120H24O84Si154", "method": "Quenched from the melt with the learned potential PET-MAD, and partly relaxed in r²SCAN with the channel's inner planes held. The barriers use this stack's line-up, HSE06 edges for the channel, and dielectric-dependent PBE0 edges for the vibrating glass. The channel is two mirrored halves, whose backs are capped with hydrogen and face each other across a gap.", "check_against_measurements": {"summary": "Barriers for holes were compared with 18 photoemission values from three groups, mostly of simple oxides on GaN. A change of insulator within one group's values was 0.63 eV off, against 1.03 eV for predicting no change, but among the metal oxides alone it was hardly better than predicting no change. Barriers for electrons failed the same check (1.6 eV off, no better than no change), and oxynitrides, the interface's own dipole and the other properties are unchecked.", "properties": {"barrier for holes": {"bar": "missed, with an error in a change of 0.63 eV, where 0.5 was allowed and predicting no change gives 1.03", "least_change_taken_as_resolved": "0.65 eV"}}, "failed": {"barrier for electrons": "an error in a change of 1.63 eV, against a bar of 0.50 and 1.60 for predicting no change"}}, "known_limit": "Against 12 measured cases on GaN and SiC, ten of this method's conduction edges were within about 0.8 eV, as often high as low. MgO's was about 3 eV too low, and that of an oxide of Al and Ti 1.5 eV too high. So a change in the barrier for electrons between insulators was no better than predicting none.", "caveats": ["By our own rule, a cell is partly crystallised if its cations' strongest Bragg peak is over half a perfect crystal's. Glassy ones have 0.15 to 0.4 of it, and some lie between.", "The hybrid's gaps of these glasses can miss those of real films by about 2 eV either way. Silica's is 9.9 eV against a measured 8.9 (Afanas'ev and Stesmans, 2000), and MgO's barriers on GaN are 2.3 eV for holes and 0.1 for electrons, against a measured 1.2 and 2.8 (Supardan and colleagues, 2019)."], "against_photoemission": "This very pair wasn't compared. In the check's SiO₂ on 4H-SiC, the insulator's conduction edge over the channel's valence edge is 0.13 eV above one group's measured value, and the barrier for holes is 0.88 eV above one group's measured value. This design may miss by another amount.", "quench_ps": 13.8, "partly_crystallised": false, "strongest_bragg_peak_of_the_cations": 0.255, "barriers_ev": {"electrons": 2.865, "holes": 3.51}, "r2scan_gap_at_one_k_point_ev": 2.904, "largest_force_left_ev_angstrom": 0.026, "structure_from_learned_potential": {"lattice_angstrom": [[9.228, 5.328, 0.0], [-9.228, 5.328, 0.0], [0.0, 0.0, 44.399]], "sites_fractional": [["Si", 0.0062, 0.5052, 0.6161], ["Si", 0.1781, 0.8389, 0.6171], ["Si", 0.0076, 0.0155, 0.6191], ["Si", 0.1694, 0.3367, 0.6157], ["Si", 0.3307, 0.6628, 0.6166], ["Si", 0.3395, 0.1758, 0.6153], ["Si", 0.5024, 0.5035, 0.6164], ["Si", 0.6709, 0.8492, 0.6206], ["Si", 0.5007, 0.008, 0.6154], ["Si", 0.6671, 0.3376, 0.6163], ["Si", 0.8386, 0.6681, 0.6216], ["Si", 0.8347, 0.1731, 0.6153], ["C", 0.1698, 0.6707, 0.6017], ["C", 0.3354, 0.0071, 0.6016], ["C", 0.1714, 0.1728, 0.6024], ["C", 0.336, 0.5011, 0.6019], ["C", 0.4998, 0.836, 0.6046], ["C", 0.5046, 0.3401, 0.6009], ["C", 0.6726, 0.6764, 0.607], ["C", 0.8369, 0.0054, 0.6034], ["C", 0.668, 0.1717, 0.602], ["C", 0.837, 0.5043, 0.6041], ["C", 0.0048, 0.8397, 0.6073], ["C", 0.0031, 0.3371, 0.6021], ["Si", 0.1672, 0.6674, 0.56], ["Si", 0.3334, 0.0009, 0.5598], ["Si", 0.1672, 0.1676, 0.5601], ["Si", 0.3336, 0.4996, 0.56], ["Si", 0.5001, 0.8333, 0.5611], ["Si", 0.5006, 0.3343, 0.5596], ["Si", 0.6685, 0.6692, 0.562], ["Si", 0.8338, 0.0002, 0.5608], ["Si", 0.6667, 0.1676, 0.5599], ["Si", 0.8338, 0.5012, 0.561], ["Si", 0.0003, 0.8342, 0.5621], ["Si", 0.0005, 0.3338, 0.56], ["C", 0.1667, 0.5, 0.5465], ["C", 0.3333, 0.8333, 0.5465], ["C", 0.1667, 1.0, 0.5465], ["C", 0.3333, 0.3333, 0.5465], ["C", 0.5, 0.6667, 0.5465], ["C", 0.5, 0.1667, 0.5465], ["C", 0.6667, 0.5, 0.5465], ["C", 0.8333, 0.8333, 0.5465], ["C", 0.6667, 1.0, 0.5465], ["C", 0.8333, 0.3333, 0.5465], ["C", 0.0, 0.6667, 0.5465], ["C", 0.0, 0.1667, 0.5465], ["Si", 0.1667, 0.5, 0.5038], ["Si", 0.3333, 0.8333, 0.5038], ["Si", 0.1667, 1.0, 0.5038], ["Si", 0.3333, 0.3333, 0.5038], ["Si", 0.5, 0.6667, 0.5038], ["Si", 0.5, 0.1667, 0.5038], ["Si", 0.6667, 0.5, 0.5038], ["Si", 0.8333, 0.8333, 0.5038], ["Si", 0.6667, 1.0, 0.5038], ["Si", 0.8333, 0.3333, 0.5038], ["Si", 0.0, 0.6667, 0.5038], ["Si", 0.0, 0.1667, 0.5038], ["C", 0.1667, 0.6667, 0.4896], ["C", 0.3333, 0.0, 0.4896], ["C", 0.1667, 0.1667, 0.4896], ["C", 0.3333, 0.5, 0.4896], ["C", 0.5, 0.8333, 0.4896], ["C", 0.5, 0.3333, 0.4896], ["C", 0.6667, 0.6667, 0.4896], ["C", 0.8333, 0.0, 0.4896], ["C", 0.6667, 0.1667, 0.4896], ["C", 0.8333, 0.5, 0.4896], ["C", 0.0, 0.8333, 0.4896], ["C", 0.0, 0.3333, 0.4896], ["Si", 0.1667, 0.6667, 0.4471], ["Si", 0.3333, 0.0, 0.4471], ["Si", 0.1667, 0.1667, 0.4471], ["Si", 0.3333, 0.5, 0.4471], ["Si", 0.5, 0.8333, 0.4471], ["Si", 0.5, 0.3333, 0.4471], ["Si", 0.6667, 0.6667, 0.4471], ["Si", 0.8333, 0.0, 0.4471], ["Si", 0.6667, 0.1667, 0.4471], ["Si", 0.8333, 0.5, 0.4471], ["Si", 0.0, 0.8333, 0.4471], ["Si", 0.0, 0.3333, 0.4471], ["C", 1.0, 0.5, 0.433], ["C", 0.1667, 0.8333, 0.433], ["C", 0.0, 0.0, 0.433], ["C", 0.1667, 0.3333, 0.433], ["C", 0.3333, 0.6667, 0.433], ["C", 0.3333, 0.1667, 0.433], ["C", 0.5, 0.5, 0.433], ["C", 0.6667, 0.8333, 0.433], ["C", 0.5, 1.0, 0.433], ["C", 0.6667, 0.3333, 0.433], ["C", 0.8333, 0.6667, 0.433], ["C", 0.8333, 0.1667, 0.433], ["Si", 1.0, 0.5, 0.3904], ["Si", 0.1667, 0.8333, 0.3904], ["Si", 0.0, 0.0, 0.3904], ["Si", 0.1667, 0.3333, 0.3904], ["Si", 0.3333, 0.6667, 0.3904], ["Si", 0.3333, 0.1667, 0.3904], ["Si", 0.5, 0.5, 0.3904], ["Si", 0.6667, 0.8333, 0.3904], ["Si", 0.5, 1.0, 0.3904], ["Si", 0.6667, 0.3333, 0.3904], ["Si", 0.8333, 0.6667, 0.3904], ["Si", 0.8333, 0.1667, 0.3904], ["C", 0.1667, 0.6667, 0.3762], ["C", 0.3333, 0.0, 0.3762], ["C", 0.1667, 0.1667, 0.3762], ["C", 0.3333, 0.5, 0.3762], ["C", 0.5, 0.8333, 0.3762], ["C", 0.5, 0.3333, 0.3762], ["C", 0.6667, 0.6667, 0.3762], ["C", 0.8333, 0.0, 0.3762], ["C", 0.6667, 0.1667, 0.3762], ["C", 0.8333, 0.5, 0.3762], ["C", 0.0, 0.8333, 0.3762], ["C", 0.0, 0.3333, 0.3762], ["H", 0.1667, 0.6667, 0.3521], ["H", 0.3333, 0.0, 0.3521], ["H", 0.1667, 0.1667, 0.3521], ["H", 0.3333, 0.5, 0.3521], ["H", 0.5, 0.8333, 0.3521], ["H", 0.5, 0.3333, 0.3521], ["H", 0.6667, 0.6667, 0.3521], ["H", 0.8333, 0.0, 0.3521], ["H", 0.6667, 0.1667, 0.3521], ["H", 0.8333, 0.5, 0.3521], ["H", 0.0, 0.8333, 0.3521], ["H", 0.0, 0.3333, 0.3521], ["Si", 0.9928, 0.4996, 0.9989], ["Si", 0.1608, 0.8285, 0.9986], ["Si", 0.9939, 0.0011, 0.0], ["Si", 0.158, 0.3353, 0.9972], ["Si", 0.3433, 0.6678, 0.9975], ["Si", 0.321, 0.1571, 0.0032], ["Si", 0.4836, 0.4784, 0.9983], ["Si", 0.6645, 0.8341, 0.0012], ["Si", 0.4998, 0.0062, 0.9994], ["Si", 0.6689, 0.3315, 0.0011], ["Si", 0.8255, 0.6651, 0.0019], ["Si", 0.8295, 0.1638, 0.0019], ["C", 0.1682, 0.6639, 0.0112], ["C", 0.3277, 0.9934, 0.0142], ["C", 0.1589, 0.1686, 0.0143], ["C", 0.3289, 0.4964, 0.0128], ["C", 0.4989, 0.8371, 0.0135], ["C", 0.4965, 0.3244, 0.0143], ["C", 0.653, 0.658, 0.0129], ["C", 0.83, 0.9974, 0.0162], ["C", 0.6649, 0.1656, 0.0154], ["C", 0.8306, 0.5011, 0.0154], ["C", 0.9969, 0.8335, 0.0135], ["C", 0.9949, 0.3342, 0.0136], ["Si", 0.1673, 0.666, 0.0555], ["Si", 0.3323, 0.9981, 0.0568], ["Si", 0.1646, 0.1675, 0.0567], ["Si", 0.3326, 0.4995, 0.0559], ["Si", 0.4995, 0.8342, 0.0564], ["Si", 0.4998, 0.3325, 0.0569], ["Si", 0.6632, 0.6644, 0.0563], ["Si", 0.8331, 0.9996, 0.0576], ["Si", 0.6663, 0.1662, 0.0573], ["Si", 0.8333, 0.5001, 0.0572], ["Si", 0.0, 0.8339, 0.0564], ["Si", 0.9997, 0.3339, 0.0563], ["C", 0.1667, 0.5, 0.0708], ["C", 0.3333, 0.8333, 0.0708], ["C", 0.1667, 1.0, 0.0708], ["C", 0.3333, 0.3333, 0.0708], ["C", 0.5, 0.6667, 0.0708], ["C", 0.5, 0.1667, 0.0708], ["C", 0.6667, 0.5, 0.0708], ["C", 0.8333, 0.8333, 0.0708], ["C", 0.6667, 1.0, 0.0708], ["C", 0.8333, 0.3333, 0.0708], ["C", 0.0, 0.6667, 0.0708], ["C", 0.0, 0.1667, 0.0708], ["Si", 0.1667, 0.5, 0.1134], ["Si", 0.3333, 0.8333, 0.1134], ["Si", 0.1667, 1.0, 0.1134], ["Si", 0.3333, 0.3333, 0.1134], ["Si", 0.5, 0.6667, 0.1134], ["Si", 0.5, 0.1667, 0.1134], ["Si", 0.6667, 0.5, 0.1134], ["Si", 0.8333, 0.8333, 0.1134], ["Si", 0.6667, 1.0, 0.1134], ["Si", 0.8333, 0.3333, 0.1134], ["Si", 0.0, 0.6667, 0.1134], ["Si", 0.0, 0.1667, 0.1134], ["C", 0.1667, 0.6667, 0.1276], ["C", 0.3333, 0.0, 0.1276], ["C", 0.1667, 0.1667, 0.1276], ["C", 0.3333, 0.5, 0.1276], ["C", 0.5, 0.8333, 0.1276], ["C", 0.5, 0.3333, 0.1276], ["C", 0.6667, 0.6667, 0.1276], ["C", 0.8333, 0.0, 0.1276], ["C", 0.6667, 0.1667, 0.1276], ["C", 0.8333, 0.5, 0.1276], ["C", 0.0, 0.8333, 0.1276], ["C", 0.0, 0.3333, 0.1276], ["Si", 0.1667, 0.6667, 0.1701], ["Si", 0.3333, 0.0, 0.1701], ["Si", 0.1667, 0.1667, 0.1701], ["Si", 0.3333, 0.5, 0.1701], ["Si", 0.5, 0.8333, 0.1701], ["Si", 0.5, 0.3333, 0.1701], ["Si", 0.6667, 0.6667, 0.1701], ["Si", 0.8333, 0.0, 0.1701], ["Si", 0.6667, 0.1667, 0.1701], ["Si", 0.8333, 0.5, 0.1701], ["Si", 0.0, 0.8333, 0.1701], ["Si", 0.0, 0.3333, 0.1701], ["C", 1.0, 0.5, 0.1842], ["C", 0.1667, 0.8333, 0.1842], ["C", 0.0, 0.0, 0.1842], ["C", 0.1667, 0.3333, 0.1842], ["C", 0.3333, 0.6667, 0.1842], ["C", 0.3333, 0.1667, 0.1842], ["C", 0.5, 0.5, 0.1842], ["C", 0.6667, 0.8333, 0.1842], ["C", 0.5, 1.0, 0.1842], ["C", 0.6667, 0.3333, 0.1842], ["C", 0.8333, 0.6667, 0.1842], ["C", 0.8333, 0.1667, 0.1842], ["Si", 1.0, 0.5, 0.2268], ["Si", 0.1667, 0.8333, 0.2268], ["Si", 0.0, 0.0, 0.2268], ["Si", 0.1667, 0.3333, 0.2268], ["Si", 0.3333, 0.6667, 0.2268], ["Si", 0.3333, 0.1667, 0.2268], ["Si", 0.5, 0.5, 0.2268], ["Si", 0.6667, 0.8333, 0.2268], ["Si", 0.5, 1.0, 0.2268], ["Si", 0.6667, 0.3333, 0.2268], ["Si", 0.8333, 0.6667, 0.2268], ["Si", 0.8333, 0.1667, 0.2268], ["C", 0.1667, 0.6667, 0.241], ["C", 0.3333, 0.0, 0.241], ["C", 0.1667, 0.1667, 0.241], ["C", 0.3333, 0.5, 0.241], ["C", 0.5, 0.8333, 0.241], ["C", 0.5, 0.3333, 0.241], ["C", 0.6667, 0.6667, 0.241], ["C", 0.8333, 0.0, 0.241], ["C", 0.6667, 0.1667, 0.241], ["C", 0.8333, 0.5, 0.241], ["C", 0.0, 0.8333, 0.241], ["C", 0.0, 0.3333, 0.241], ["H", 0.1667, 0.6667, 0.2651], ["H", 0.3333, 0.0, 0.2651], ["H", 0.1667, 0.1667, 0.2651], ["H", 0.3333, 0.5, 0.2651], ["H", 0.5, 0.8333, 0.2651], ["H", 0.5, 0.3333, 0.2651], ["H", 0.6667, 0.6667, 0.2651], ["H", 0.8333, 0.0, 0.2651], ["H", 0.6667, 0.1667, 0.2651], ["H", 0.8333, 0.5, 0.2651], ["H", 0.0, 0.8333, 0.2651], ["H", 0.0, 0.3333, 0.2651], ["O", 0.1078, 0.1568, 0.8184], ["O", 0.9693, 0.0076, 0.9631], ["O", 0.9278, 0.5292, 0.7067], ["O", 0.207, 0.586, 0.7029], ["Si", 0.4915, 0.4728, 0.8426], ["O", 0.9211, 0.4935, 0.8674], ["Si", 0.1584, 0.4975, 0.6707], ["Si", 0.7272, 0.6582, 0.7497], ["O", 0.5866, 0.6001, 0.8196], ["O", 0.7984, 0.0043, 0.9149], ["O", 0.458, 0.2108, 0.9244], ["O", 0.8262, 0.1769, 0.6518], ["O", 0.8719, 0.7888, 0.9161], ["O", 0.8467, 0.0302, 0.7926], ["Si", 0.8925, 0.8319, 0.8807], ["O", 0.0962, 0.3675, 0.892], ["Si", 0.044, 0.1873, 0.6811], ["Si", 0.1806, 0.1671, 0.739], ["O", 0.6438, 0.3381, 0.6529], ["O", 0.1271, 0.9959, 0.7416], ["O", 0.2686, 0.1607, 0.8656], ["O", 0.8393, 0.2874, 0.7368], ["O", 0.7353, 0.8075, 0.871], ["Si", 0.6004, 0.1011, 0.8665], ["Si", 0.7486, 0.4348, 0.8538], ["O", 0.3685, 0.4952, 0.8604], ["O", 0.8253, 0.1469, 0.9652], ["Si", 0.6821, 0.9061, 0.8886], ["Be", 0.7118, 0.5965, 0.8073], ["O", 0.3365, 0.8475, 0.7997], ["O", 0.4487, 0.0177, 0.8492], ["O", 0.8241, 0.6642, 0.7793], ["O", 0.6527, 0.089, 0.6995], ["Si", 0.6972, 0.9205, 0.7747], ["O", 0.1578, 0.3418, 0.6542], ["O", 0.6882, 0.3311, 0.9646], ["Si", 0.3037, 0.7335, 0.722], ["O", 0.5955, 0.1038, 0.9029], ["O", 0.6774, 0.8945, 0.6571], ["Si", 0.5097, 0.3311, 0.7375], ["Si", 0.247, 0.5111, 0.8793], ["O", 0.8589, 0.3285, 0.9167], ["O", 0.0134, 0.327, 0.8012], ["O", 0.3959, 0.73, 0.75], ["O", 0.5134, 0.0369, 0.963], ["O", 0.7747, 0.5012, 0.8197], ["O", 0.5611, 0.8219, 0.7967], ["Si", 0.1668, 0.9064, 0.7184], ["O", 0.9321, 0.7253, 0.863], ["O", 0.2747, 0.5754, 0.7967], ["O", 0.6851, 0.8601, 0.9645], ["O", 0.1706, 0.2082, 0.7043], ["Si", 0.3618, 0.2623, 0.943], ["O", 0.0876, 0.4832, 0.751], ["Be", 0.1751, 0.3666, 0.9266], ["O", 0.5099, 0.3531, 0.7016], ["Si", 0.179, 0.8469, 0.9264], ["Si", 0.1616, 0.099, 0.8938], ["O", 0.1916, 0.6121, 0.8656], ["O", 0.3479, 0.9105, 0.9199], ["O", 0.4964, 0.4805, 0.653], ["Si", 0.8228, 0.4152, 0.9406], ["O", 0.2893, 0.1339, 0.9673], ["O", 0.358, 0.1971, 0.652], ["O", 0.3991, 0.3273, 0.8221], ["Si", 0.5009, 0.3396, 0.6662], ["O", 0.1614, 0.9816, 0.9158], ["O", 0.0349, 0.5873, 0.7987], ["O", 0.0298, 0.5092, 0.6523], ["O", 0.5928, 0.6253, 0.9291], ["O", 0.7658, 0.5071, 0.9207], ["O", 0.4416, 0.4144, 0.9622], ["O", 0.1479, 0.8192, 0.962], ["O", 0.3097, 0.0161, 0.6984], ["O", 0.037, 0.8146, 0.6953], ["O", 0.886, 0.0732, 0.697], ["O", 0.1526, 0.3481, 0.9611], ["Si", 0.3091, 0.9265, 0.8277], ["O", 0.6542, 0.0242, 0.7557], ["Si", 0.3917, 0.7418, 0.7868], ["O", 0.0023, 0.0091, 0.8788], ["O", 0.5273, 0.8035, 0.9057], ["Si", 0.2596, 0.1717, 0.829], ["Si", 0.4792, 0.0687, 0.929], ["O", 0.2219, 0.8423, 0.6525], ["Si", 0.7471, 0.0468, 0.6771], ["O", 0.3953, 0.6806, 0.9616], ["Be", 0.8988, 0.5861, 0.7964], ["Si", 0.1017, 0.4917, 0.7876], ["Si", 0.4675, 0.6703, 0.9297], ["Si", 0.8977, 0.6551, 0.6933], ["O", 0.4974, 0.0248, 0.6519], ["O", 0.6096, 0.4531, 0.8645], ["O", 0.5916, 0.4912, 0.7531], ["Si", 0.9805, 0.4224, 0.7222], ["O", 0.3064, 0.6204, 0.652], ["O", 0.4061, 0.8405, 0.6956], ["O", 0.201, 0.7928, 0.7354], ["O", 0.3464, 0.2575, 0.7499], ["O", 0.2726, 0.0439, 0.8128], ["O", 0.6809, 0.0079, 0.8619], ["O", 0.7112, 0.8011, 0.7536], ["Be", 0.9556, 0.3853, 0.8904], ["Si", 0.8238, 0.0066, 0.9503], ["O", 0.9673, 0.5002, 0.9625], ["O", 0.0326, 0.3496, 0.6943], ["Si", 0.3621, 0.9355, 0.6746], ["O", 0.8423, 0.6452, 0.6583], ["O", 0.0277, 0.0658, 0.6543], ["Si", 0.068, 0.677, 0.869], ["O", 0.7818, 0.6607, 0.7159], ["O", 0.2341, 0.2472, 0.9179], ["O", 0.1768, 0.8191, 0.8486], ["O", 0.575, 0.2231, 0.7427], ["O", 0.3166, 0.5386, 0.9143], ["Si", 0.0072, 0.1746, 0.7936], ["O", 0.0873, 0.7058, 0.9059], ["Si", 0.6771, 0.1544, 0.7337], ["O", 0.6946, 0.2635, 0.8536], ["O", 0.8124, 0.6633, 0.966], ["O", 0.0779, 0.198, 0.7602], ["Si", 0.7527, 0.6434, 0.9323]]}, "structure_after_r2scan": {"lattice_angstrom": [[9.228, 5.328, 0.0], [-9.228, 5.328, 0.0], [0.0, 0.0, 44.399]], "sites_fractional": [["Si", 0.0054, 0.5022, 0.6163], ["Si", 0.177, 0.836, 0.6172], ["Si", 0.0069, 0.0123, 0.619], ["Si", 0.1689, 0.3339, 0.6157], ["Si", 0.3302, 0.6603, 0.6166], ["Si", 0.3386, 0.1725, 0.6154], ["Si", 0.5019, 0.5006, 0.6169], ["Si", 0.6702, 0.845, 0.6204], ["Si", 0.4998, 0.0046, 0.6157], ["Si", 0.6666, 0.3349, 0.6164], ["Si", 0.8384, 0.665, 0.6216], ["Si", 0.8334, 0.1696, 0.6156], ["C", 0.1687, 0.6681, 0.6018], ["C", 0.335, 0.0044, 0.6018], ["C", 0.171, 0.1701, 0.6024], ["C", 0.3361, 0.499, 0.6021], ["C", 0.4994, 0.8335, 0.6047], ["C", 0.5039, 0.3376, 0.6011], ["C", 0.672, 0.6734, 0.6072], ["C", 0.8363, 0.0028, 0.6034], ["C", 0.6674, 0.1691, 0.6023], ["C", 0.8365, 0.5017, 0.6041], ["C", 0.0042, 0.8372, 0.6074], ["C", 0.002, 0.3342, 0.6024], ["Si", 0.167, 0.667, 0.5601], ["Si", 0.3334, 0.0007, 0.56], ["Si", 0.1673, 0.1673, 0.5602], ["Si", 0.3337, 0.4992, 0.5601], ["Si", 0.4998, 0.8328, 0.5612], ["Si", 0.5005, 0.3339, 0.5597], ["Si", 0.6682, 0.6685, 0.5621], ["Si", 0.8337, 0.9998, 0.5609], ["Si", 0.6665, 0.1672, 0.5601], ["Si", 0.8338, 0.5005, 0.561], ["Si", 0.0002, 0.8338, 0.5621], ["Si", 0.0002, 0.3333, 0.5601], ["C", 0.1667, 0.5, 0.5465], ["C", 0.3333, 0.8333, 0.5465], ["C", 0.1667, 1.0, 0.5465], ["C", 0.3333, 0.3333, 0.5465], ["C", 0.5, 0.6667, 0.5465], ["C", 0.5, 0.1667, 0.5465], ["C", 0.6667, 0.5, 0.5465], ["C", 0.8333, 0.8333, 0.5465], ["C", 0.6667, 1.0, 0.5465], ["C", 0.8333, 0.3333, 0.5465], ["C", 0.0, 0.6667, 0.5465], ["C", 0.0, 0.1667, 0.5465], ["Si", 0.1667, 0.5, 0.5038], ["Si", 0.3333, 0.8333, 0.5038], ["Si", 0.1667, 1.0, 0.5038], ["Si", 0.3333, 0.3333, 0.5038], ["Si", 0.5, 0.6667, 0.5038], ["Si", 0.5, 0.1667, 0.5038], ["Si", 0.6667, 0.5, 0.5038], ["Si", 0.8333, 0.8333, 0.5038], ["Si", 0.6667, 1.0, 0.5038], ["Si", 0.8333, 0.3333, 0.5038], ["Si", 0.0, 0.6667, 0.5038], ["Si", 0.0, 0.1667, 0.5038], ["C", 0.1667, 0.6667, 0.4896], ["C", 0.3333, 0.0, 0.4896], ["C", 0.1667, 0.1667, 0.4896], ["C", 0.3333, 0.5, 0.4896], ["C", 0.5, 0.8333, 0.4896], ["C", 0.5, 0.3333, 0.4896], ["C", 0.6667, 0.6667, 0.4896], ["C", 0.8333, 0.0, 0.4896], ["C", 0.6667, 0.1667, 0.4896], ["C", 0.8333, 0.5, 0.4896], ["C", 0.0, 0.8333, 0.4896], ["C", 0.0, 0.3333, 0.4896], ["Si", 0.1667, 0.6667, 0.4471], ["Si", 0.3333, 0.0, 0.4471], ["Si", 0.1667, 0.1667, 0.4471], ["Si", 0.3333, 0.5, 0.4471], ["Si", 0.5, 0.8333, 0.4471], ["Si", 0.5, 0.3333, 0.4471], ["Si", 0.6667, 0.6667, 0.4471], ["Si", 0.8333, 0.0, 0.4471], ["Si", 0.6667, 0.1667, 0.4471], ["Si", 0.8333, 0.5, 0.4471], ["Si", 0.0, 0.8333, 0.4471], ["Si", 0.0, 0.3333, 0.4471], ["C", 1.0, 0.5, 0.433], ["C", 0.1667, 0.8333, 0.433], ["C", 0.0, 0.0, 0.433], ["C", 0.1667, 0.3333, 0.433], ["C", 0.3333, 0.6667, 0.433], ["C", 0.3333, 0.1667, 0.433], ["C", 0.5, 0.5, 0.433], ["C", 0.6667, 0.8333, 0.433], ["C", 0.5, 1.0, 0.433], ["C", 0.6667, 0.3333, 0.433], ["C", 0.8333, 0.6667, 0.433], ["C", 0.8333, 0.1667, 0.433], ["Si", 1.0, 0.5, 0.3904], ["Si", 0.1667, 0.8333, 0.3904], ["Si", 0.0, 0.0, 0.3904], ["Si", 0.1667, 0.3333, 0.3904], ["Si", 0.3333, 0.6667, 0.3904], ["Si", 0.3333, 0.1667, 0.3904], ["Si", 0.5, 0.5, 0.3904], ["Si", 0.6667, 0.8333, 0.3904], ["Si", 0.5, 1.0, 0.3904], ["Si", 0.6667, 0.3333, 0.3904], ["Si", 0.8333, 0.6667, 0.3904], ["Si", 0.8333, 0.1667, 0.3904], ["C", 0.1667, 0.6667, 0.3762], ["C", 0.3333, 0.0, 0.3762], ["C", 0.1667, 0.1667, 0.3762], ["C", 0.3333, 0.5, 0.3762], ["C", 0.5, 0.8333, 0.3762], ["C", 0.5, 0.3333, 0.3762], ["C", 0.6667, 0.6667, 0.3762], ["C", 0.8333, 0.0, 0.3762], ["C", 0.6667, 0.1667, 0.3762], ["C", 0.8333, 0.5, 0.3762], ["C", 0.0, 0.8333, 0.3762], ["C", 0.0, 0.3333, 0.3762], ["H", 0.1667, 0.6667, 0.3521], ["H", 0.3333, 0.0, 0.3521], ["H", 0.1667, 0.1667, 0.3521], ["H", 0.3333, 0.5, 0.3521], ["H", 0.5, 0.8333, 0.3521], ["H", 0.5, 0.3333, 0.3521], ["H", 0.6667, 0.6667, 0.3521], ["H", 0.8333, 0.0, 0.3521], ["H", 0.6667, 0.1667, 0.3521], ["H", 0.8333, 0.5, 0.3521], ["H", 0.0, 0.8333, 0.3521], ["H", 0.0, 0.3333, 0.3521], ["Si", 0.9941, 0.4989, 0.9991], ["Si", 0.1626, 0.8279, 0.9988], ["Si", 0.9954, 1.0, 0.0002], ["Si", 0.1595, 0.3341, 0.9973], ["Si", 0.3444, 0.6667, 0.9975], ["Si", 0.3227, 0.1568, 0.0031], ["Si", 0.4861, 0.4788, 0.9984], ["Si", 0.6658, 0.8334, 0.0013], ["Si", 0.5008, 0.0052, 0.9997], ["Si", 0.6702, 0.3308, 0.0012], ["Si", 0.8267, 0.6638, 0.0019], ["Si", 0.8302, 0.1629, 0.0019], ["C", 0.1694, 0.6631, 0.0112], ["C", 0.3288, 0.993, 0.0143], ["C", 0.1605, 0.1676, 0.0143], ["C", 0.3303, 0.4957, 0.0127], ["C", 0.4998, 0.8362, 0.0134], ["C", 0.4978, 0.3241, 0.0143], ["C", 0.6548, 0.658, 0.0131], ["C", 0.8312, 0.997, 0.0162], ["C", 0.6659, 0.1649, 0.0154], ["C", 0.8317, 0.5005, 0.0154], ["C", 0.998, 0.8323, 0.0134], ["C", 0.996, 0.3332, 0.0135], ["Si", 0.1677, 0.6657, 0.0555], ["Si", 0.3325, 0.998, 0.0567], ["Si", 0.1647, 0.1672, 0.0566], ["Si", 0.3327, 0.4992, 0.0559], ["Si", 0.4997, 0.8341, 0.0563], ["Si", 0.5002, 0.3323, 0.0568], ["Si", 0.6632, 0.6642, 0.0563], ["Si", 0.8332, 0.9996, 0.0575], ["Si", 0.6665, 0.1662, 0.0572], ["Si", 0.8333, 0.4998, 0.0571], ["Si", 0.0002, 0.8337, 0.0564], ["Si", 0.9997, 0.3336, 0.0562], ["C", 0.1667, 0.5, 0.0708], ["C", 0.3333, 0.8333, 0.0708], ["C", 0.1667, 1.0, 0.0708], ["C", 0.3333, 0.3333, 0.0708], ["C", 0.5, 0.6667, 0.0708], ["C", 0.5, 0.1667, 0.0708], ["C", 0.6667, 0.5, 0.0708], ["C", 0.8333, 0.8333, 0.0708], ["C", 0.6667, 1.0, 0.0708], ["C", 0.8333, 0.3333, 0.0708], ["C", 0.0, 0.6667, 0.0708], ["C", 0.0, 0.1667, 0.0708], ["Si", 0.1667, 0.5, 0.1134], ["Si", 0.3333, 0.8333, 0.1134], ["Si", 0.1667, 1.0, 0.1134], ["Si", 0.3333, 0.3333, 0.1134], ["Si", 0.5, 0.6667, 0.1134], ["Si", 0.5, 0.1667, 0.1134], ["Si", 0.6667, 0.5, 0.1134], ["Si", 0.8333, 0.8333, 0.1134], ["Si", 0.6667, 1.0, 0.1134], ["Si", 0.8333, 0.3333, 0.1134], ["Si", 0.0, 0.6667, 0.1134], ["Si", 0.0, 0.1667, 0.1134], ["C", 0.1667, 0.6667, 0.1276], ["C", 0.3333, 0.0, 0.1276], ["C", 0.1667, 0.1667, 0.1276], ["C", 0.3333, 0.5, 0.1276], ["C", 0.5, 0.8333, 0.1276], ["C", 0.5, 0.3333, 0.1276], ["C", 0.6667, 0.6667, 0.1276], ["C", 0.8333, 0.0, 0.1276], ["C", 0.6667, 0.1667, 0.1276], ["C", 0.8333, 0.5, 0.1276], ["C", 0.0, 0.8333, 0.1276], ["C", 0.0, 0.3333, 0.1276], ["Si", 0.1667, 0.6667, 0.1701], ["Si", 0.3333, 0.0, 0.1701], ["Si", 0.1667, 0.1667, 0.1701], ["Si", 0.3333, 0.5, 0.1701], ["Si", 0.5, 0.8333, 0.1701], ["Si", 0.5, 0.3333, 0.1701], ["Si", 0.6667, 0.6667, 0.1701], ["Si", 0.8333, 0.0, 0.1701], ["Si", 0.6667, 0.1667, 0.1701], ["Si", 0.8333, 0.5, 0.1701], ["Si", 0.0, 0.8333, 0.1701], ["Si", 0.0, 0.3333, 0.1701], ["C", 1.0, 0.5, 0.1842], ["C", 0.1667, 0.8333, 0.1842], ["C", 0.0, 0.0, 0.1842], ["C", 0.1667, 0.3333, 0.1842], ["C", 0.3333, 0.6667, 0.1842], ["C", 0.3333, 0.1667, 0.1842], ["C", 0.5, 0.5, 0.1842], ["C", 0.6667, 0.8333, 0.1842], ["C", 0.5, 1.0, 0.1842], ["C", 0.6667, 0.3333, 0.1842], ["C", 0.8333, 0.6667, 0.1842], ["C", 0.8333, 0.1667, 0.1842], ["Si", 1.0, 0.5, 0.2268], ["Si", 0.1667, 0.8333, 0.2268], ["Si", 0.0, 0.0, 0.2268], ["Si", 0.1667, 0.3333, 0.2268], ["Si", 0.3333, 0.6667, 0.2268], ["Si", 0.3333, 0.1667, 0.2268], ["Si", 0.5, 0.5, 0.2268], ["Si", 0.6667, 0.8333, 0.2268], ["Si", 0.5, 1.0, 0.2268], ["Si", 0.6667, 0.3333, 0.2268], ["Si", 0.8333, 0.6667, 0.2268], ["Si", 0.8333, 0.1667, 0.2268], ["C", 0.1667, 0.6667, 0.241], ["C", 0.3333, 0.0, 0.241], ["C", 0.1667, 0.1667, 0.241], ["C", 0.3333, 0.5, 0.241], ["C", 0.5, 0.8333, 0.241], ["C", 0.5, 0.3333, 0.241], ["C", 0.6667, 0.6667, 0.241], ["C", 0.8333, 0.0, 0.241], ["C", 0.6667, 0.1667, 0.241], ["C", 0.8333, 0.5, 0.241], ["C", 0.0, 0.8333, 0.241], ["C", 0.0, 0.3333, 0.241], ["H", 0.1667, 0.6667, 0.2651], ["H", 0.3333, 0.0, 0.2651], ["H", 0.1667, 0.1667, 0.2651], ["H", 0.3333, 0.5, 0.2651], ["H", 0.5, 0.8333, 0.2651], ["H", 0.5, 0.3333, 0.2651], ["H", 0.6667, 0.6667, 0.2651], ["H", 0.8333, 0.0, 0.2651], ["H", 0.6667, 0.1667, 0.2651], ["H", 0.8333, 0.5, 0.2651], ["H", 0.0, 0.8333, 0.2651], ["H", 0.0, 0.3333, 0.2651], ["O", 0.1117, 0.1468, 0.8183], ["O", 0.9714, 0.0063, 0.9633], ["O", 0.9251, 0.5181, 0.7069], ["O", 0.206, 0.5747, 0.7033], ["Si", 0.4957, 0.4657, 0.8428], ["O", 0.9267, 0.4908, 0.8681], ["Si", 0.1576, 0.4914, 0.6705], ["Si", 0.7261, 0.6439, 0.7498], ["O", 0.5919, 0.5926, 0.8198], ["O", 0.8035, 0.0015, 0.915], ["O", 0.4631, 0.2094, 0.9245], ["O", 0.824, 0.1692, 0.6523], ["O", 0.8784, 0.7869, 0.9162], ["O", 0.8488, 0.0173, 0.793], ["Si", 0.8993, 0.8301, 0.8808], ["O", 0.1004, 0.3641, 0.8925], ["Si", 0.043, 0.1806, 0.6813], ["Si", 0.1792, 0.156, 0.7389], ["O", 0.6431, 0.3338, 0.653], ["O", 0.1235, 0.9843, 0.7418], ["O", 0.2739, 0.153, 0.8656], ["O", 0.837, 0.2761, 0.7369], ["O", 0.7413, 0.8037, 0.8713], ["Si", 0.6065, 0.0967, 0.8666], ["Si", 0.7543, 0.4301, 0.8545], ["O", 0.3722, 0.4875, 0.8607], ["O", 0.8255, 0.1441, 0.9652], ["Si", 0.6882, 0.9028, 0.8888], ["Be", 0.7149, 0.5856, 0.8072], ["O", 0.3384, 0.8362, 0.8], ["O", 0.457, 0.0126, 0.8486], ["O", 0.8259, 0.65, 0.7789], ["O", 0.6504, 0.0748, 0.7001], ["Si", 0.6984, 0.9082, 0.7751], ["O", 0.1588, 0.3378, 0.6543], ["O", 0.6917, 0.3307, 0.9647], ["Si", 0.3027, 0.7236, 0.722], ["O", 0.5993, 0.0999, 0.9029], ["O", 0.6767, 0.8866, 0.657], ["Si", 0.5079, 0.3167, 0.7377], ["Si", 0.252, 0.5062, 0.8795], ["O", 0.8621, 0.3262, 0.917], ["O", 0.0139, 0.3151, 0.8016], ["O", 0.3956, 0.7197, 0.7498], ["O", 0.5149, 0.0354, 0.9632], ["O", 0.7808, 0.4954, 0.8204], ["O", 0.5613, 0.8098, 0.7969], ["Si", 0.1653, 0.8953, 0.719], ["O", 0.9403, 0.7241, 0.8633], ["O", 0.2759, 0.5629, 0.7963], ["O", 0.6869, 0.8584, 0.9644], ["O", 0.1691, 0.1991, 0.7044], ["Si", 0.3674, 0.262, 0.9429], ["O", 0.0847, 0.4705, 0.7512], ["Be", 0.1791, 0.3635, 0.927], ["O", 0.5085, 0.3411, 0.7019], ["Si", 0.1837, 0.8443, 0.9266], ["Si", 0.1674, 0.096, 0.8939], ["O", 0.1972, 0.6078, 0.8658], ["O", 0.3525, 0.9089, 0.9197], ["O", 0.4958, 0.4755, 0.6536], ["Si", 0.8264, 0.4138, 0.9408], ["O", 0.2929, 0.1346, 0.9671], ["O", 0.3569, 0.1921, 0.6522], ["O", 0.4035, 0.3205, 0.8223], ["Si", 0.4999, 0.3339, 0.6664], ["O", 0.1651, 0.9784, 0.916], ["O", 0.0385, 0.5771, 0.7993], ["O", 0.0281, 0.5032, 0.6526], ["O", 0.5977, 0.6239, 0.9288], ["O", 0.7705, 0.5058, 0.9205], ["O", 0.4455, 0.4143, 0.962], ["O", 0.1531, 0.8187, 0.9622], ["O", 0.3077, 0.0066, 0.6992], ["O", 0.0351, 0.8024, 0.6962], ["O", 0.8854, 0.0647, 0.6972], ["O", 0.154, 0.3454, 0.9611], ["Si", 0.3155, 0.92, 0.8277], ["O", 0.6561, 0.0129, 0.7563], ["Si", 0.3923, 0.73, 0.7867], ["O", 0.0077, 0.0075, 0.8789], ["O", 0.5323, 0.8013, 0.9056], ["Si", 0.2646, 0.164, 0.8289], ["Si", 0.4836, 0.0668, 0.9291], ["O", 0.2196, 0.8374, 0.6526], ["Si", 0.7467, 0.0375, 0.6772], ["O", 0.399, 0.6787, 0.9616], ["Be", 0.9032, 0.5774, 0.7967], ["Si", 0.1022, 0.4795, 0.7877], ["Si", 0.4724, 0.6691, 0.9298], ["Si", 0.8953, 0.6442, 0.6932], ["O", 0.4952, 0.0189, 0.6524], ["O", 0.6139, 0.4466, 0.8649], ["O", 0.5916, 0.4764, 0.7536], ["Si", 0.9779, 0.4112, 0.7223], ["O", 0.3041, 0.6166, 0.6521], ["O", 0.4023, 0.8308, 0.6955], ["O", 0.2004, 0.7822, 0.736], ["O", 0.3448, 0.2438, 0.7502], ["O", 0.2804, 0.0379, 0.8126], ["O", 0.689, 0.0058, 0.8621], ["O", 0.7103, 0.7866, 0.7544], ["Be", 0.9601, 0.3824, 0.8909], ["Si", 0.8262, 0.0049, 0.9506], ["O", 0.9701, 0.5002, 0.9626], ["O", 0.0305, 0.34, 0.6943], ["Si", 0.3595, 0.9278, 0.6746], ["O", 0.8428, 0.6401, 0.6583], ["O", 0.0265, 0.0615, 0.6542], ["Si", 0.0746, 0.674, 0.8695], ["O", 0.778, 0.6471, 0.7158], ["O", 0.2393, 0.2448, 0.9177], ["O", 0.1852, 0.816, 0.8493], ["O", 0.5714, 0.2072, 0.7431], ["O", 0.3226, 0.5363, 0.9143], ["Si", 0.0087, 0.1633, 0.7938], ["O", 0.0937, 0.7017, 0.9065], ["Si", 0.6759, 0.1412, 0.7341], ["O", 0.7019, 0.2595, 0.854], ["O", 0.8129, 0.6607, 0.9661], ["O", 0.0783, 0.1884, 0.7604], ["Si", 0.7573, 0.6419, 0.9322]]}, "definitions": "The barrier for holes is the channel's valence edge less the insulator's, and that for electrons is the insulator's conduction edge less the channel's. By our own rule, the glass's valence edge passes over one filled level for every 20 anions, which in oxides usually puts it 0.2 to 0.7 eV under the highest, and with nitrogen can put it further. Its conduction edge passes over up to as many empty levels that are spread over fewer than ten atoms.", "run_times": ["r²SCAN and HSE06 on the channel's crystal (8 atoms): 8 s on 16 vCPUs (Intel Xeon).", "melt, quench and vibrations of the glass with PET-MAD, 6 runs (116 atoms): 2,391 to 2,605 s each on 4 vCPUs (AMD EPYC).", "r²SCAN relaxation of the glass in the DFT code, 6 runs (116 atoms): 122 to 390 s each on 16 vCPUs (AMD EPYC, Intel Xeon).", "levels of the glass in the DFT code, once with HSE06 and twice with dielectric-dependent PBE0, 6 runs (116 atoms): 245 to 318 s each on 16 vCPUs (AMD EPYC, Intel Xeon).", "melt and quench of the insulator on the channel with PET-MAD, 10 runs (290 atoms): 1,322 to 1,901 s each on 16 vCPUs (AMD EPYC).", "r²SCAN relaxation of the stack in the DFT code, 10 runs (386 atoms): 154 to 470 s each on 16 vCPUs (Intel Xeon)."]}